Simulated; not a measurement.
{"formula": "InVBr3", "space_group": "Pnma", "property": "orbital make-up of the electronic states", "method": {"name": "r²SCAN+U+rVV10 (U = 1 eV on V), with Löwdin's projections of the states", "program": "our DFT code", "known_error": "In our tests on eleven compounds of Cr to Ni, VASP's U, which acts on other orbitals than our DFT code's, gave the d states 1 to 9 points more of the valence edge, in one made the lowest empty state another band's, and moved the d states' centre up by up to 0.4 eV and the anion's p down by up to 0.6 in the five where those were compared, while another choice of orbitals often changes a share by 10 to 60% of itself."}, "notes": ["Our DFT code projects the states on free atoms' orbitals, made orthogonal by Löwdin's method, and our own script averages over energy, so counts and shares are approximate.", "A shell's centre is the mean energy of the middle 80% of its filled states, over all its element's atoms, and its marks are the means around their 10% and 90% points. Its count includes its share of the bonds, so a formally empty shell has one too.", "Energies are from the valence-band top, and states are counted down to −17 eV. A shell may have gaps between its marks, so its centre is a mean and needn't be a level. Weight in a distant band can pull a mark far out, and the centre too.", "The U lowers the filled states of the shell that it acts on and raises the empty ones, so these figures depend on its size.", "The shares of the highest filled and the lowest empty state are means over any states that are degenerate with them. Those within 0.3 eV can differ, since a flatter band nearby can outweigh that state.", "The rest of the states lies in shells that aren't named, such as most elements' outer s, or in no orbital, as between the atoms. Most metals' empty p shells aren't projected on, so their neighbours' counts and shares take in part of that weight.", "These states are calculated without spin–orbit coupling, which would split Br 4p and In 5p.", "The remaining notes are on the crystal's structure and ground state.", "In our tests on five chlorides and bromides, the gap in r²SCAN with a U was up to 1.5 eV too narrow.", "r²SCAN+U+rVV10 can choose the wrong magnetic order, or give one to a crystal that really has none."], "structure": {"cell": {"a": 9.201, "b": 3.915, "c": 15.305}, "sites": [["In", "4c", 0.0411, 0.25, 0.1734], ["V", "4c", 0.3445, 0.25, 0.9464], ["Br", "4c", 0.2221, 0.25, 0.792], ["Br", "4c", 0.327, 0.25, 0.5], ["Br", "4c", 0.4744, 0.25, 0.1027]], "relaxed_in": "r²SCAN+U+rVV10 (U = 1 eV on V)", "starting_structure": "a guess, made by putting other elements into another crystal's structure, and relaxing or resizing it with learned potentials"}, "values": {"filled_shells": {"In 5s": {"electrons_per_atom": 1.9, "centre_eV": -2.94, "lower_mark_eV": -5.5, "upper_mark_eV": -0.8}, "In 5p": {"electrons_per_atom": 0.9, "centre_eV": null, "lower_mark_eV": null, "upper_mark_eV": -1.6}, "V 3d": {"electrons_per_atom": 3.7, "centre_eV": -1.2, "lower_mark_eV": -4.0, "upper_mark_eV": -0.3}, "Br 4p": {"electrons_per_atom": 5.4, "centre_eV": -3.41, "lower_mark_eV": -5.0, "upper_mark_eV": -1.9}}, "shares_within_0.3_eV_of_the_valence_band_top_percent": {"V 3d": 56, "Br 4p": 26, "In 5s": 14, "In 5p": 3, "the rest": 1}, "shares_within_0.3_eV_of_the_conduction_band_bottom_percent": {"In 5p": 77, "Br 4p": 7, "V 3d": 5, "In 5s": 1, "the rest": 9}, "shares_of_the_highest_filled_state_percent": {"V 3d": 43, "Br 4p": 33, "In 5s": 21, "In 5p": 3, "the rest": 1}, "shares_of_the_lowest_empty_state_percent": {"In 5p": 79, "Br 4p": 6, "V 3d": 5, "the rest": 10}}, "ground_state": {"method": "r²SCAN+U+rVV10", "program": "our DFT code", "energy_above_hull_meV_per_atom": 8, "magnetic_order": "antiferromagnetic"}, "notes_on_the_results": {"notes": ["Part of In 5p lies far down, among the s bands, which pull its lower mark down to −15.4 eV, and can pull its centre too, which comes out at −5.39 eV, so neither is given as a value."]}, "run_times": {"this_property": ["Our DFT code, r²SCAN+U+rVV10 single point with density of states (20 atoms, 63 k-points, 336-point k-mesh for the density of states, spin-polarised): 3.1 min on 16 vCPUs (Intel Xeon)."]}}